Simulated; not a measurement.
{"formula": "PbCl2", "space_group": "Pnma", "property": "effective masses", "method": {"name": "r²SCAN+rVV10 without spin–orbit coupling or phonons, as the bare bands' conductivity masses, averaged over each edge's carriers at 300 K", "program": "The DFT code and BoltzTraP2 26.3.1", "known_error": "Without spin–orbit coupling, masses in compounds of Tl, Pb, Bi, Po or At can be far off, and in our tests on two lead chalcogenides were about four times the measured ones or more."}, "notes": ["A carrier's mass is the harmonic mean over directions.", "The distance to the next band is the least at one k-point, among the states within 0.1 eV of the edge.", "Spin–orbit coupling on its heavy atoms can change the masses markedly.", "Spin–orbit coupling splits a degenerate valence top, and can make the holes' density-of-states mass lighter.", "Coordinates of k are in the reciprocal axes of the conventional cell.", "The remaining notes are on the crystal's structure and ground state.", "Without spin–orbit coupling, the gap in r²SCAN+rVV10 of a halide of Tl or Pb is typically about 10% too narrow.", "With spin–orbit coupling a gap in r²SCAN+rVV10 is usually too narrow, so it needn't be nearer the real one than the gap without."], "caution": "Some of these results are doubtful; see the notes after them.", "values": {"electron_mass_mₑ": 0.75, "electron_masses_by_direction_mₑ": {"along b": 0.65, "along a": 0.68, "along c": 1.0}, "electron_density_of_states_mass_mₑ": 3.0, "effective_density_of_conduction_states_at_300_K_per_cm3": 1.3e+20, "conduction_bottom_at": "near k = (0.36, 0.26, 0.02)", "distance_to_the_next_conduction_band_eV": 0.0, "hole_mass_mₑ": 2.4, "hole_masses_by_direction_mₑ": {"along a": 1.6, "along b": 2.3, "along c": 5.4}, "hole_density_of_states_mass_mₑ": 5.8, "effective_density_of_valence_states_at_300_K_per_cm3": 3.5e+20, "valence_top_at": "zone-boundary point k = (0, 0.5, 0)", "distance_to_the_next_valence_band_eV": 0.0}, "structure": {"cell": {"a": 7.564, "b": 4.52, "c": 9.05}, "sites": [["Pb", "4c", 0.2382, 0.25, 0.0966], ["Cl", "4c", 0.0207, 0.25, 0.8382], ["Cl", "4c", 0.1422, 0.25, 0.4247]], "relaxed_in": "r²SCAN+rVV10", "starting_structure": "a measured one from the Crystallography Open Database"}, "ground_state": {"method": "r²SCAN+rVV10", "program": "dft", "energy_above_hull_meV_per_atom": 0, "magnetic_order": "none"}, "notes_on_the_results": {"notes": ["Two bands meet at the valence top.", "With spin–orbit coupling the conduction bottom is at Γ, so the electrons' masses may differ from these.", "The interpolation failed our checks on a uniform k-mesh of 168 points, so these masses are from one of 480, with any finer points near the band edges."]}, "run_times": {"this_property": ["r²SCAN+rVV10 single point with band energies, 12 runs (12 atoms, 45 k-points): from 5 s (bands at 40 k-points) to 28 s (bands at 724 k-points) on 16 vCPUs (AMD EPYC), summing to 2.8 min.", "r²SCAN+rVV10 single point with band energies, 2 runs (12 atoms, 45 k-points, bands at 2 k-points): 6 to 8 s each on 4 vCPUs (AMD EPYC).", "BoltzTraP2, band interpolation and Boltzmann transport (12 atoms, 8 bands, 749 irreducible k-points): 15 s on 4 vCPUs (Intel Xeon).", "BoltzTraP2, band interpolation and Boltzmann transport (12 atoms, 8 bands, 2,082 irreducible k-points): 2.0 min on 32 vCPUs (AMD EPYC).", "Together these used 1.8 vCPU-hours."]}}